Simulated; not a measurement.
{"formula": "NdPdSb", "space_group": "P6_3/mmc", "property": "phonon-limited electrical resistivity", "method": {"name": "An attempt at harmonic phonons and their coupling to the electrons by linear response in r²SCAN, without spin–orbit coupling", "program": "our DFT code", "known_error": "In our tests, several metals that have been made had an imaginary phonon in PBEsol, and of the 48 that didn't, three had one in r²SCAN."}, "notes": ["The remaining notes are on the crystal's structure and ground state.", "A real form can lie above another if it is made at high pressure or temperature. DFT can also misrank two forms, as r²SCAN puts rutile above anatase, and hcp Co above bcc.", "Nd is calculated as trivalent, with its 4f electrons held in the core, so their moment and levels are left out. Its PAW file is pslibrary's, regenerated with an added f projector that was set by agreement with VASP.", "The ground state's values with spin–orbit coupling are our DFT code's without it, plus the changes that VASP finds in r²SCAN, since our DFT code can't add it with our PAW files that hold 4f electrons in the core."], "structure": {"cell": {"a": 4.584, "c": 8.05}, "sites": [["Nd", "2a", 0, 0, 0], ["Pd", "2c", "1/3", "2/3", 0.25], ["Sb", "2d", "1/3", "2/3", 0.75]], "relaxed_in": "r²SCAN", "starting_structure": "a calculated one from the Materials Project"}, "values": {"resistivity_300K_microohm_cm": null}, "ground_state": {"method": "r²SCAN", "program": "our DFT code", "energy_above_hull_meV_per_atom": 37, "magnetic_order_without_4f_moments": "none"}, "notes_on_the_results": {"notes": ["No value is given. In r²SCAN it has an imaginary harmonic phonon, of 6.0i meV at Γ. The crystal may distort, or be held by its atoms' own motion, or the functional may be wrong. In that phonon, Pd has 67% of the atoms' mean square displacement and Sb 31%. That displacement is 100% along c. Of the mean square motion between Pd and its nearest neighbours (Sb), nearly all is across the bonds.", "The remaining notes are on the crystal's structure and ground state.", "The crystal lies 37 meV per atom above another structure of this formula, one built by analogy with a form of YPdSb, in space group F-43m."]}, "run_times": {"this_property": ["Our DFT code, r²SCAN single point, 2 runs (6 atoms): 12 s (75 k-points) and 21 s (726 k-points) on 4 vCPUs (Intel Xeon).", "Our DFT code, r²SCAN relaxation (6 atoms, 320 k-points, 2 steps): 20 s on 4 vCPUs (Intel Xeon).", "Our DFT code, r²SCAN DFPT electron–phonon coupling with its ground state, Boltzmann resistivity and Eliashberg equations, stopped early after an imaginary phonon (6 atoms, 144 k-points, 18-point q-mesh): 3.1 min on 16 vCPUs (Intel Xeon).", "Together these used 53 vCPU-minutes."]}}